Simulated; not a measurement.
{"formula": "Zn2InVO6", "space_group": "C2/c", "property": "relaxed structure and formation energy", "method": {"name": "r²SCAN", "program": "dft", "known_error": "On oxides and halides in our tests, it missed measured formation enthalpies by 0.07 eV per atom and volumes by 1% on average. Its competing phases and elements may have used any of our builds. Put on one zero, their energies agreed within 0.13 meV per atom in nine of ten, but about one magnetic run in fifty ended in another state."}, "notes": ["A learned potential took the relaxation's first steps, and DFT finished it. No distortion of lower symmetry was looked for, except any that an order of spins or orbitals brings, so the crystal may be unstable against one.", "The hull is built from a list of measured and predicted phases of these elements, in the same method. Most of those were relaxed by a learned potential and then loosely by DFT, which in a few left the potential's cell as it was.", "In our tests the cohesive energies of 22 transition metals missed by 0.4 eV per atom on average, and a compound carries its elements' errors in proportion.", "A label such as O1 counts that element's sites, in the structure's order.", "Our list of phases has no other structure of this formula, so none was compared.", "In our tests on thirteen oxides of pentavalent V, the gap in r²SCAN was from 13% narrower than the measured one to 30% wider, and more often wider."], "structure": {"cell": {"a": 11.574, "b": 6.658, "c": 6.624, "beta": 105.14}, "sites": [["Zn", "8f", 0.2341, 0.093, 0.1414], ["In", "4e", 0, 0.8535, 0.25], ["V", "4e", 0, 0.3385, 0.25], ["O", "8f", 0.0493, 0.171, 0.0881], ["O", "8f", 0.1098, 0.4839, 0.3877], ["O", "8f", 0.1869, 0.1308, 0.8067]], "relaxed_in": "r²SCAN", "before_relaxation": {"source": "a calculated one from the Alexandria database", "space_group": "C2/c", "cell": {"a": 11.724, "b": 6.797, "c": 6.761, "beta": 105.09}, "sites": [["Zn", "8f", 0.2337, 0.0936, 0.1407], ["In", "4e", 0, 0.858, 0.25], ["V", "4e", 0, 0.3383, 0.25], ["O", "8f", 0.0492, 0.1707, 0.0872], ["O", "8f", 0.1109, 0.4827, 0.3866], ["O", "8f", 0.1866, 0.1299, 0.8078]]}}, "values": {"formation_energy_eV_per_atom": -1.945, "energy_above_hull_meV_per_atom": 80, "cohesive_energy_eV_per_atom": 4.65, "band_gap_eV": 2.83, "gap_is_direct": false, "least_direct_gap_eV": 2.87, "density_g_per_cm3": 5.29, "volume_Å3_per_atom": 12.32, "magnetic_order": "none", "dimensions_of_bonding": 3, "is_polar": false, "nearest_neighbours_Å": {"V–O": 1.67, "Zn–O": 2.0, "In–O": 2.1}, "neighbours": {"Zn": "5 O at 2.00 to 2.16 Å", "In": "8 O (4 at 2.10 to 2.17, 2 at 2.50 and 2 at 2.81 Å)", "V": "4 O (2 at 1.67 and 2 at 1.74 Å) [VO₄ tetrahedron, angles 100 to 113°]", "O1": "1 V at 1.74 Å, 1 Zn at 2.14 Å and 2 In at 2.17 and 2.50 Å", "O2": "1 V at 1.67 Å, 1 Zn at 2.00 Å (V–O–Zn 137°) and 1 In at 2.81 Å", "O3": "3 Zn (1 at 2.01, 1 at 2.04 and 1 at 2.16 Å) and 1 In at 2.10 Å"}, "shortest_distances_of_other_pairs_Å": {"Zn–Zn": 2.89, "In–V": 3.23, "Zn–In": 3.24, "Zn–V": 3.4, "In–In": 3.84, "V–V": 3.95}, "lowest_mixture_of_other_formulas": [{"formula": "Zn3V2O8", "space_group": "Cmce", "share_of_atoms": 0.65, "formation_energy_eV_per_atom": -2.151, "structure_is_from": "the Materials Project"}, {"formula": "In2O3", "space_group": "Ia-3", "share_of_atoms": 0.25, "formation_energy_eV_per_atom": -1.851, "structure_is_from": "the Materials Project"}, {"formula": "ZnO", "space_group": "P6_3mc", "share_of_atoms": 0.1, "formation_energy_eV_per_atom": -1.636, "structure_is_from": "the Materials Project"}], "energy_above_that_mixture_meV_per_atom": 80}, "notes_on_the_results": {"notes": ["Through its 5 O, Zn shares edges with 1 Zn and 3 In, and corners with 4 Zn (Zn–O–Zn 116 to 126°) and 2 V. Through its 8 O, In shares edges with 6 Zn, 2 In and 2 V, and corners with 2 V. Through its 4 O, V shares edges with 2 In, and corners with 4 Zn and 2 In.", "The formation energy is relative to hcp Zn, tetragonal In, bcc V and O₂ molecules.", "No moments survive from a start with parallel spins.", "The band gap is indirect, from a point near k = (0.82, 0, 0.29) to Γ. The least direct gap lies at Γ. Here k is in the reciprocal axes of the conventional cell."]}, "run_times": {"relaxation_and_ground_state": ["The learned potential PET-OMat, first guess at the structure, which DFT may not use (20 atoms): 10 s on 4 vCPUs (AMD EPYC).", "r²SCAN single point (20 atoms, 48 k-points, spin-polarised): 32 s on 4 vCPUs (AMD EPYC).", "r²SCAN single point (20 atoms, 180 k-points): 9 s on 16 vCPUs (AMD EPYC).", "r²SCAN relaxation (20 atoms, 48 k-points, 7 steps): 9 s on 16 vCPUs (AMD EPYC).", "r²SCAN single point with band energies (20 atoms, 48 k-points, bands at 107 k-points): 11 s on 16 vCPUs (AMD EPYC).", "r²SCAN single point with band energies (20 atoms, 48 k-points, bands at 16 k-points): 13 s on 4 vCPUs (AMD EPYC).", "Together these used 11 vCPU-minutes."]}}